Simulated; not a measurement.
{"formula": "Na2CeCl5", "space_group": "Cmcm", "property": "refractive index and optical absorption", "method": {"name": "r²SCAN+U by independent particles, moved to HSE06's gap, without excitons, local fields, phonons or spin–orbit coupling", "program": "dft", "known_error": "We have no test on magnets, and in our tests on 54 other crystals with direct gaps over 1.2 eV, it missed the refractive index measured below the gap by 3% on average."}, "notes": ["Spin–orbit coupling, which is left out, splits a partly filled f shell, and may change the gap and this spectrum markedly.", "The onsets share the error of HSE06's gap. We have no test on such magnets, and in our tests on 44 magnetic insulators of 3d metals HSE06 missed the measured gap by 0.7 eV on average.", "Coordinates of k are in the reciprocal axes of the conventional cell.", "The remaining notes are on the crystal's structure and ground state.", "In our tests on UO₂, CeO₂ and CeF₃, the gap in r²SCAN+U was about 1 to 3 eV too narrow (against the measured gaps in Chen and Kaltsoyannis, J. Phys. Chem. C 126, 11426, 2022; Lukens et al., Chemical Science, 2023; and Itoh et al., Journal of Luminescence, 2009).", "r²SCAN+U can choose the wrong magnetic order, or give one to a crystal that really has none."], "caution": "Some of these results are doubtful; see the notes after them.", "structure": {"cell": {"a": 5.451, "b": 13.511, "c": 13.821}, "sites": [["Na", "8f", 0, 0.1457, 0.0522], ["Ce", "4c", 0, 0.8061, 0.25], ["Cl", "4c", 0, 0.251, 0.25], ["Cl", "8f", 0, 0.0447, 0.6206], ["Cl", "8f", 0, 0.3102, 0.5818]], "relaxed_in": "r²SCAN+U (U = 1 eV on Ce)", "starting_structure": "a calculated one from the Alexandria database"}, "values": {"refractive_index_at_long_wavelengths": 1.53, "electronic_permittivity": 2.33, "refractive_index_at_589_nm": 1.54, "refractive_index_at_589_nm_by_polarisation": {"along a": 1.52, "along b": 1.54, "along c": 1.56}, "birefringence_at_long_wavelengths": 0.04, "birefringence_at_589_nm": 0.043, "abbe_number": 57, "onset_of_direct_absorption_at_1_per_μm_eV": 6.18, "onset_above_band_gap_eV": 1.44, "onset_of_direct_absorption_at_10_per_μm_eV": 7.66, "direct_absorption_at_589_nm_per_μm": 0, "efficiency_of_an_ideal_solar_cell_0.5_μm_thick_by_direct_absorption_percent": 0.0}, "ground_state": {"method": "r²SCAN+U", "program": "dft", "energy_above_hull_meV_per_atom": 68, "magnetic_order": "ferromagnetic", "kind_of_order_is_decided_in_this_method": false}, "notes_on_the_results": {"notes": ["Every transition is moved up by 2.67 eV, which makes the least direct gap 4.74 eV, as in HSE06. That is also its band gap.", "The transition across r²SCAN+U's least direct gap, at the zone-boundary point k = (0, 1, 0), is forbidden or nearly so: its Kane energy 2|p|²/m is under 0.01 eV. No transition at that point up to 3.0 eV higher has a mean Kane energy of 1 eV.", "Direct absorption that is under 1 per μm, but can still matter in a thick piece, begins at the least direct gap of 4.74 eV.", "Some polarisation reaches 1 per μm at 4.74 eV, but from 4.80 to 6.13 eV none does, and only at 6.38 eV do they all. By axis, it is first reached at 4.74 eV along a, 6.34 eV along b and 6.14 eV along c. In between, the strongest absorption falls back to 0.00 per μm, at 5.06 eV.", "Up to 12 eV, the mean ε₂, smoothed by 0.1 eV, has peaks of 2.6 at 9.1 eV and 3.6 at 11.1 eV.", "The shift exceeds the gap that it corrects, so the strength of the absorption near the edge is uncertain. Where that absorption is strong, the index is uncertain too, even at long wavelengths. In a magnet one shift for all transitions is crude, and those within an ion's own shell, which colour many such crystals, are missing. r²SCAN+U misplaces the f levels of Ce, so the transitions from or to them are unreliable.", "A weaker band lies below the main absorption, and the onset at 1 per μm may be either's.", "The remaining notes are on the crystal's structure and ground state.", "Another structure of this formula, one built by analogy with a form of Na₂SmCl₅, in space group Pnma, lies 31 meV per atom below the crystal.", "The magnetic order is undecided, since the lowest states are too close to rank with confidence."]}, "run_times": {"this_property": ["HSE06 single point with band energies, with its SCF unconverged, 2 runs (16 atoms, 24 k-points, bands at 5 k-points, spin-polarised): 65 s to 2.2 min each on 32 vCPUs (Intel Xeon).", "PBEsol+U single point, 2 runs (16 atoms, 12 k-points, spin-polarised): 31 to 43 s each on 4 vCPUs (Intel Xeon).", "PBEsol+U search for the lowest filling of the orbitals (16 atoms, 12 k-points, spin-polarised, light settings): 94 s on 4 vCPUs (Intel Xeon).", "HSE06 single point with band energies (16 atoms, 24 k-points, bands at 5 k-points, spin-polarised): 3.7 min on 32 vCPUs (Intel Xeon).", "r²SCAN+U single point with independent-particle optics, 2 runs (16 atoms, 80 k-points, spin-polarised): 61 s (1 k-point for the optics, 56 empty bands) and 9.9 min (113 empty bands, k·p interpolation between the k-points) on 16 vCPUs (Intel Xeon).", "Together these used 6.8 vCPU-hours."]}}